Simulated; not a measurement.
{"formula": "Fe2Pd(P2O7)2", "space_group": "P2_1/c", "property": "magnetic ground state among collinear orders", "method": {"name": "r²SCAN+U (U = 2.5 eV on Fe)", "program": "dft", "known_error": "On oxides and halides with a U in our tests, it told rightly whether a magnet has a net moment or is an antiferromagnet in 158 of 184, missed measured ordered moments by 0.3 μB on average, and gave an order to 10 of 11 that really have none. Its competing phases and elements may have used any of our builds. Put on one zero, their energies agreed within 0.13 meV per atom in nine of ten, but about one magnetic run in fifty ended in another state."}, "notes": ["The moments are spins alone, and a site's is that within a sphere whose radius is about 0.4 of its atom's shortest bond.", "A label such as O1 counts that element's sites, in the structure's order.", "In our tests on oxides, the gap in r²SCAN with a U missed measured ones by 0.5 eV on average, and was about as often too wide as too narrow."], "caution": "Some of these results are doubtful; see the notes after them.", "structure": {"cell": {"a": 6.672, "b": 5.213, "c": 17.014, "beta": 110.92}, "sites": [["Fe", "4e", 0.2193, 0.2529, 0.3792], ["Pd", "2a", 0, 0, 0], ["P", "4e", 0.1134, 0.2455, 0.6685], ["P", "4e", 0.4494, 0.2253, 0.5939], ["O", "4e", 0.0185, 0.525, 0.8796], ["O", "4e", 0.0337, -0.0052, 0.1222], ["O", "4e", 0.1347, 0.228, 0.2585], ["O", "4e", 0.2622, 0.21, 0.0106], ["O", "4e", 0.3507, 0.2209, 0.6669], ["O", "4e", 0.3782, 0.5747, 0.3824], ["O", "4e", 0.4744, 0.0441, 0.4114]], "relaxed_in": "r²SCAN+U (U = 2.5 eV on Fe)", "starting_structure": "a guess, made by putting other elements into another crystal's structure, and relaxing or resizing it with learned potentials"}, "values": {"magnetic_order": "antiferromagnetic", "kind_of_order_is_decided_in_this_method": true, "net_moment_μB_per_formula_unit": 0.0, "site_moments_μB": {"Fe": [4.04, -4.04], "O1": [0.07, -0.07], "O2": [0.04, -0.04], "O3": [0.08, -0.08], "O4": [0.04, -0.04], "O6": [0.06, -0.06], "O7": [0.08, -0.08]}, "list_of_orders": [{"order": "the ground state's order (spins opposed in half of the Fe–Fe pairs at 5.05 Å, none at 5.15 Å, all at 5.19 Å, none at 6.38 Å and all at 6.40 Å)", "energy_meV_per_magnetic_atom": -4.1}, {"order": "spins opposed in half of the Fe–Fe pairs at 5.05 Å, all at 5.15 Å, none at 5.19 Å, all at 6.38 Å and none at 6.40 Å", "energy_meV_per_magnetic_atom": -4.0}, {"order": "spins opposed in half of the Fe–Fe pairs at 5.05 Å, none at 5.15 Å, all at 5.19 Å, all at 6.38 Å and none at 6.40 Å", "energy_meV_per_magnetic_atom": -3.8}, {"order": "spins opposed in half of the Fe–Fe pairs at 5.05 Å, all at 5.15 Å, none at 5.19 Å, none at 6.38 Å and all at 6.40 Å", "energy_meV_per_magnetic_atom": -3.7}, {"order": "spins opposed in all of the Fe–Fe pairs at 5.05 Å, all at 5.15 Å, all at 5.19 Å, none at 6.38 Å and none at 6.40 Å", "energy_meV_per_magnetic_atom": -2.6}, {"order": "parallel spins", "energy_meV_per_magnetic_atom": 0}]}, "ground_state": {"method": "r²SCAN+U", "program": "dft", "energy_above_hull_meV_per_atom": 0}, "notes_on_the_results": {"notes": ["By their coarse meshes of k-points, the list's energies can be several meV off.", "Spins are opposed in half of the Fe–Fe pairs at 5.05 Å and in none at 5.15 Å.", "This is the lowest state found from 14 collinear starts. The list's distances and energies, per Fe, are from rougher runs with fewer k-points, on the structure relaxed from parallel spins. With the full k-points, and relaxed only where that promised a gain, this state lies 4.1 meV per Fe below parallel spins. Relaxing this order promised next to no gain, so its structure is the one to which the parallel start relaxed. The list leaves out further states, from −2.3 up."]}}